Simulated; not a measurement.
{"fragment": "Hhfac", "formula": "C5H2O2F6", "abbreviations": {"Hhfac": "hexafluoroacetylacetone (enol), C5H2O2F6"}, "face": "Ir(211)", "about": "Part of a network of reactions for the thermal atomic layer deposition of Ir on itself. The slab was cut from the crystal at rev-vdW-DF2's lattice (a = 3.859 Å), and is 8.5 Å thick, with its lowest 50% of atoms held. It has (111) terraces three atoms wide, between (100) steps. In rev-vdW-DF2's tests of this slab with Cl, CO and an adatom, a finer k-mesh than the energies' moved an energy of adsorption by up to 0.008 eV (0.4%), a wider cell (where the site was the same) by 0.009 eV (0.5%), and more held layers by 0.02 eV (1.2%), where the percentages are of those energies' mean size.", "method": "Plane-wave PAW DFT. rev-vdW-DF2 made the structures and vibrations, from starts that learned potentials proposed, and r²SCAN+rVV10, optB88-vdW and RPBE are single points on those structures. optB88-vdW is close kin to rev-vdW-DF2, so their agreement shows little, and RPBE has no dispersion, so it binds large fragments too weakly. A star marks what is adsorbed. Each fragment is alone in its cell on a clean face, where a film that grows is crowded and rough. Energies are electronic, with no zero-point energy unless they say so. The slab is Ir120, with its lowest 60 atoms held, in a cell of 1.82 nm² by 25 Å, with a dipole correction. Its k-mesh is 2×2 shifted for structures and 2×2 shifted for energies, which are extrapolated from a Gaussian smearing of 0.2 eV. Each energy had a search for lower electronic states. rev-vdW-DF2's also tested for a magnet, and the other methods have spin only where it found one. Free molecules and solids were relaxed in rev-vdW-DF2 too, in cells and meshes of their own, and each method has one cutoff for them and the slab. Atoms count as bonded within 1.22 times the sum of their covalent radii plus 0.1 Å, and hollows of different stacking aren't told apart. Wavenumbers are with the slab held still, so by the reduced mass the stretch of a bond to one of its atoms is too low, by up to about half where that atom is much the lighter.", "search": "The learned potential PET-MAD relaxed 112 starts, which were made by docking it at random sites. It then tried 96 changes to the lowest. Another learned potential relaxed 144 more starts. DFT relaxed 4 of the proposed structures.", "known_errors": ["Against 9 binding energies of H, O and small molecules on Ru, Rh and Ir, derived from measurements, the mean absolute error was 0.33 eV (29% of the mean size) in rev-vdW-DF2, 0.49 (43%) in r²SCAN+rVV10, 0.33 (29%) in optB88-vdW and 0.29 (25%) in RPBE. In rev-vdW-DF2, all of them were too strong. RPBE's error is mostly that of NH₃ and two alkanes, which it binds too weakly or not at all. In rev-vdW-DF2, 7 differences between them of over 0.2 eV (0.61 on average) were 25% off, and 100% had the right sign. So rev-vdW-DF2 missed our pass mark (0.2 eV and 25%, with differences under 50% off and 85% right in sign). Trends between faces are barely tested. No measured case had a halogen, a precursor or a large ligand, or was on Mo or a compound.", "A random 75 early fragments were searched again, about three times as hard and from another seed. In rev-vdW-DF2 that found a state over 0.1 eV lower (3% of a mean formation energy) in 6 of them, by at most 0.8 eV. The larger ones among them had had about 50 to 65 starts on PET-MAD, where later ones have 112."], "first_starts_that_became_something_else_on_PET-MAD": {"CF3C(O)CC(CF3)OH* + H*": 4, "CF3CCHC(CF3)O* + OH*": 1, "CF3C(O)CHC(CF2)OH* + F*": 1, "CFC(O)CHC(CF3)OH* + 2 F*": 1}, "adsorption_energy_eV": {"reaction": "Hhfac(g) → Hhfac*", "rev-vdW-DF2": -2.42, "r²SCAN+rVV10": -3.05, "optB88-vdW": -2.45, "RPBE": -0.77, "range": "2.28 eV, 105% of their mean size (0.63 eV without RPBE)", "signs": "agree"}, "formation_energy_eV": {"reaction": "2 H2O(g) + 5 CH4(g) + 6 HF(g) → Hhfac* + 14 H2(g)", "rev-vdW-DF2": 7.33, "r²SCAN+rVV10": 7.51, "optB88-vdW": 7.09, "RPBE": 10.56, "range": "3.47 eV, 43% of their mean size (0.42 eV without RPBE)", "signs": "agree"}, "desorption": {"about": "Whole, by detailed balance with an ideal gas, assuming that every collision sticks with no barrier, on 15 sites a nm². It may react sooner. The adsorbate's atoms vibrate harmonically on a rigid slab, with imaginary modes and those under 50 cm⁻¹ raised to that, which understates the entropy of what is loosely bound.", "°C": [200, 300, 400], "rev-vdW-DF2_zero_point_change_on_adsorbing_eV": -0.01, "free_energy_of_adsorption_at_10_Pa_eV": {"rev-vdW-DF2": [-0.93, -0.62, -0.32], "r²SCAN+rVV10": [-1.56, -1.26, -0.95], "optB88-vdW": [-0.96, -0.66, -0.36], "RPBE": [0.72, 1.02, 1.32]}, "log10_rate_constant_per_s": {"rev-vdW-DF2": [-6.1, -1.8, 1.3], "r²SCAN+rVV10": [-12.9, -7.3, -3.5], "optB88-vdW": [-6.5, -2.1, 1.0], "RPBE": [11.4, 12.7, 13.6], "range": [24.3, 20.0, 17.1], "range_without_RPBE": [6.8, 5.5, 4.8]}}, "in_rev-vdW-DF2": {"bonded": "O to 1 Ir; C to 1 Ir (×3)", "bonds_to_the_slab_Å": {"O1–Ir(s)": [2.08], "C2–Ir(s)": [2.13], "C3–Ir(s)": [2.15], "C5–Ir(s)": [2.2]}, "own_bonds_Å": {"O1–C2": 1.35, "C2–C3": 1.48, "C3–C5": 1.45, "C5–O6": 1.36, "C5–C8": 1.52, "C8–F9": 1.35, "C8–F10": 1.34, "C8–F11": 1.37, "C2–C12": 1.53, "C12–F13": 1.34, "C12–F14": 1.36, "C12–F15": 1.35}, "bader_charge_e": -0.59, "bader_charges_e": {"O1": -0.97, "C2": 0.55, "C3": -0.09, "C5": 0.53, "O6": -1.07, "C8": 1.75, "F9": -0.61, "F10": -0.63, "F11": -0.63, "C12": 1.76, "F13": -0.64, "F14": -0.61, "F15": -0.64}, "work_function_eV": {"clean": 5.53, "with_it": 5.69}, "d_band_centre_of_the_bonded_atoms_when_clean_eV": -1.91, "largest_move_of_a_slab_atom_Å": 0.11, "wavenumbers_cm-1": "22 43 56 61 62 78 105 126 168 200 217 251 279 317 332 401 419 428 466 483 515 548 556 610 629 678 706 750 771 795 868 990 1011 1057 1068 1105 1112 1186 1216 1241 1274 1358 1444 3065 3190", "poses_and_their_eV_above_it_on_the_structures_mesh": [["O to 1 Ir; C to 1 Ir (×3)", 0.0], ["O to 1 Ir; C to 1 Ir (×3)", 0.05], ["O to 1 Ir; C to 1 Ir (×3)", 0.16], ["O to 1 Ir; C to 1 Ir (×2); C to 2 Ir", 0.22]], "structure_Å": "O1 0.00 0.00 2.10; C2 1.26 -0.46 1.97; C3 1.50 -1.92 2.02; H4 2.51 -2.25 2.27; C5 0.40 -2.83 2.23; O6 -0.86 -2.41 2.55; H7 -0.88 -1.42 2.43; C8 0.67 -4.12 2.99; F9 0.75 -3.87 4.32; F10 -0.29 -5.04 2.80; F11 1.86 -4.69 2.63; C12 2.34 0.43 2.60; F13 2.19 1.73 2.30; F14 2.27 0.31 3.95; F15 3.58 0.04 2.23; Ir(s) 0.43 0.04 0.07; Ir(s) 0.94 -2.73 0.10"}, "run_times": ["a search for a fragment's poses with the learned potential PET-MAD (135 atoms): 1,005 s on 16 vCPUs (AMD EPYC).", "relaxations with a learned potential, and not DFT (135 atoms): 28 s on one shared H100.", "rev-vdW-DF2 relaxation of a slab, 5 runs (120 to 135 atoms): 117 to 831 s each on 16 vCPUs (AMD EPYC, Intel Xeon).", "rev-vdW-DF2 single point on a slab, with a search for lower electronic states, 3 runs (120 to 135 atoms): 74 to 2,269 s each on 16 vCPUs (AMD EPYC, Intel Xeon).", "r²SCAN+rVV10 single point on a slab, with a search for lower electronic states, 2 runs (120 to 135 atoms): 291 to 294 s each on 16 vCPUs (AMD EPYC).", "optB88-vdW single point on a slab, with a search for lower electronic states, 2 runs (120 to 135 atoms): 106 to 141 s each on 16 vCPUs (AMD EPYC, Intel Xeon).", "RPBE single point on a slab, with a search for lower electronic states, 2 runs (120 to 135 atoms): 81 to 226 s each on 16 vCPUs (AMD EPYC, Intel Xeon).", "rev-vdW-DF2 force constants of an adsorbate by finite differences in the DFT code, 3 runs (135 atoms): 1,279 to 1,515 s each on 16 vCPUs (AMD EPYC)."]}